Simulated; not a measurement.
{"formula": "AgCd2GaS4", "space_group": "Pmn2_1", "property": "barrier to an ion's migration", "of": {"ion": "Ag", "charge": 1, "mechanism": "interstitial", "path": "the easiest"}, "method": {"name": "HSE06 in a supercell, on paths from nudged elastic bands in the learned potential PET-MAD", "program": "The DFT code, with UPET 0.3.1 and ASE 3.30 for the paths", "known_error": "In our tests on 21 barriers of charged defects in insulators, nearly all of them vacancies, HSE06 missed the measured one by 0.16 eV on average and was too low in 17, where r²SCAN missed by 0.13 eV."}, "notes": ["The barrier is the least energy, above the lowest form of one isolated interstitial, at which the hops that were found join into an endless path. The energy to make the interstitial, its binding to other defects, and zero-point motion are left out.", "The supercell has 64 atoms and repeats every 12.6 Å, with the crystal's lattice held. The interstitial is made by adding Ag⁺, against a uniform background charge, so no polaron goes with it. The lattice is r²SCAN's, and HSE06's own could give another barrier. The potential has no notion of charge, so its own energies may be those of another charge.", "The potential's own values and the hops' lengths come from structures that the learned potential PET-MAD relaxed and DFT didn't. The potential was trained on r²SCAN, and has no notion of charge.", "HSE06 samples the supercell's whole zone with one special k-point.", "Fixed settings of the search for hops, unless a run says otherwise: BFGS relaxes the defect's forms to 0.015 eV/Å or for 150 steps, whichever comes first. A band starts with 5 to 9 images between its ends, and has springs of 1 eV/Å² and the improved tangent. FIRE moves it to 0.3 eV/Å or for 25 steps, and then, with its top image climbing and looser limits for the others, to 0.04 eV/Å or for 80 steps. A band that passes a resting place is split there. A top image that hasn't settled is then moved on its own, by BFGS. A hop is given up if its ends relax to other places, if over 0.12 eV/Å is left on its top image, or if an atom jumps over 2.2 Å between images. In a larger cell BFGS relaxes each form and saddle to 0.01 eV/Å or for 110 steps, with a saddle kept from moving along its band. Any band still running 120 minutes into the search is stopped, and so is any relaxation at 180 minutes.", "Fixed settings of DFT's correction of a hop: it takes up to 10 quasi-Newton steps, which start from the potential's force constants and move no atom over 0.2 Å. They end once the next is predicted to change the energy by under 0.02 eV, or 0.06 after the last that is allowed, and that change is added. A saddle whose first forces reach 0.15 eV/Å (rms) is also tested by a step off it, if any step is left. HSE06 takes its own such steps after the semilocal functional's, from that one's geometry and force constants wherever it has settled the cell.", "The remaining notes are on the crystal's structure and ground state.", "r²SCAN puts Cu's and Ag's filled d levels too high, so such a compound's gap is typically 0.6 to 1.1 eV too narrow, and can close."], "caution": "Some of these results are doubtful; see the notes after them.", "values": {"barrier_eV": 0.15, "path_crosses_the_crystal": "along ⟨101⟩, or along a like direction in a separate row", "hops_calculated_in_DFT": [{"between": "form B and form C", "atoms_move_by_Å": [1.47, 1.24], "saddle_above_the_lowest_form_eV": 0.13}, {"between": "form B and form C", "atoms_move_by_Å": [1.95, 1.51], "saddle_above_the_lowest_form_eV": 0.15}, {"between": "form B and form C", "atoms_move_by_Å": [4.2, 2.77, 1.24], "saddle_above_the_lowest_form_eV": 0.17}, {"between": "form C and form C", "atoms_move_by_Å": [2.77, 2.77], "saddle_above_the_lowest_form_eV": 0.17}, {"between": "form B and form B", "only_turns_in_place": true, "atoms_move_by_Å": [1.8, 1.8], "saddle_above_the_lowest_form_eV": 0.18}, {"between": "form B and form C", "atoms_move_by_Å": [2.56, 1.24], "saddle_above_the_lowest_form_eV": 0.19}, {"between": "form A and form B", "atoms_move_by_Å": [2.21, 1.51], "saddle_above_the_lowest_form_eV": 0.19}, {"between": "form A and form C", "atoms_move_by_Å": [2.96, 2.54], "saddle_above_the_lowest_form_eV": 0.19}], "energy_above_the_lowest_form_eV": {"form A": 0.0, "form B": 0.02, "form C": 0.07, "form D": 0.18}, "neighbours_of_the_ion_that_moves_farthest": {"at_the_limiting_saddle": "2 S at 2.51 to 2.56 Å and 1 Ga at 2.88 Å", "nearest_other_atom_there": "Ag at 2.73 Å", "nearest_S_there_had_they_not_moved": "2.44 to 2.51 Å"}, "by_the_learned_potential_alone": {"barrier_without_size_correction_eV": 0.18, "energies_along_the_limiting_hop_without_size_correction_eV": [0.01, 0.05, 0.1, 0.16, 0.18, 0.11, 0.06], "limiting_hop_bows_by_Å": 0.4}}, "structure": {"cell": {"a": 8.178, "b": 6.926, "c": 6.631}, "sites": [["Ag", "2a", 0, 0.1596, 0], ["Cd", "4b", 0.2472, 0.3239, 0.496], ["Ga", "2a", 0, 0.8228, 0.4998], ["S", "2a", 0, 0.1338, 0.6146], ["S", "2a", 0, 0.8201, 0.1557], ["S", "4b", 0.2324, 0.6749, 0.6125]], "relaxed_in": "r²SCAN", "starting_structure": "a measured one from the Crystallography Open Database"}, "ground_state": {"method": "r²SCAN", "program": "dft", "energy_above_hull_meV_per_atom": 0, "magnetic_order": "none"}, "notes_on_the_results": {"notes": ["As the potential relaxes it in this supercell, without DFT, the interstitial can rest in several forms. Form A is at (0.00, 0.48, 0.81), with 5 S at 2.67 to 3.13 Å and 4 Cd at 2.95 to 3.20 Å. Form B, which is 0.01 eV higher, is a pair of Ag atoms 2.74 Å apart, in place of one on a site of Ag. Form C, which is 0.06 eV higher, is at (0.24, 0.00, 0.29), with 4 S at 2.62 to 3.00 Å and 2 Ga at 2.86 to 3.20 Å. Form D, which is 0.14 eV higher, is at (0.00, 0.42, 0.12), with 3 S at 2.44 to 2.71 Å and 4 Cd at 3.04 to 3.43 Å.", "For the lowest interstitial, the other forms and 2 of the other saddles, DFT's energy is that of a structure which the potential relaxed and DFT didn't, since DFT's forces on it were already small.", "The barrier isn't corrected for the strain between the defect and its periodic copies, which is often worth 0.1 eV. The potential's correction, from a cell of 256 atoms (19.2 Å), wasn't applied, since its energies, on structures that it relaxed and DFT didn't, shift there against each other by up to 0.20 eV, which is more than strain would explain, so the cell's size may matter more than usual.", "For comparison, r²SCAN by the DFT code puts the limiting saddle 0.17 eV above the same form of the interstitial, in the same supercell, where HSE06 has 0.15. The semilocal functional's forces were already small for the interstitial and the saddle, which it left as the potential had relaxed them.", "On the interstitial as the potential had relaxed it, HSE06 found forces of 0.05 eV/Å (rms), so small that the gain from relaxing was only estimated. On the saddle as the potential had relaxed it, HSE06 found forces of 0.05 eV/Å (rms), and took 1 step, which moved atoms by up to 0.10 Å.", "In the supercell the potential has 0.18 eV for the saddle that limits its own easiest path, and on the same structures, with no atom moved, a second potential, PET-OMat, has 0.19 eV.", "The search follows a limited number of forms and hops, and can miss a lower path. Of 40 candidate hops, 30 were followed to a saddle, and 12 of those proved to be several hops in a row."]}, "run_times": {"this_property": ["HSE06 single point, 19 runs: from 16 s (16 atoms, 18 k-points) to 1.8 min (65 atoms, 1 k-point, charged cell) on 16 vCPUs (AMD EPYC), summing to 22 min.", "r²SCAN single point, 13 runs: from 16 s (16 atoms, 18 k-points) to 39 s (65 atoms, 1 k-point, charged cell) on 4 vCPUs (AMD EPYC), summing to 7.1 min.", "The learned potential PET-MAD, relaxations and nudged elastic bands for an interstitial's hops (65 atoms, at least 30 paths, minima and saddles relaxed again with 257 atoms): 45 min on 16 vCPUs (Intel Xeon).", "The learned potential PET-MAD, finite-difference Hessian to precondition DFT's steps, 12 runs (65 atoms): 33 to 39 s each on 4 vCPUs (Intel Xeon), summing to 7.3 min.", "Together these used 19 vCPU-hours."]}}